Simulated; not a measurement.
{"step": "Ti(cyclo[CCHCHCHCH])* → Ti* + cyclo[CCHCHCHCH]*", "covered_by": "Al*, 21 in the cell, or 15.3 a nm²", "face": "γ-TiAl(110)", "about": "Part of a network of reactions for the thermal atomic layer deposition of TiAl on itself. The slab was cut from the crystal at rev-vdW-DF2's lattice (a = 2.808, c = 4.064 Å), and is 8.4 Å thick, with its lowest 57% of atoms held and Al outermost. Its indices are those of the usual four-atom cell, whose a is √2 times that one. In rev-vdW-DF2 it had the lowest surface energy, by only 1 to 3%, of 8 endings of 5 low-index faces that aren't polar, each in its smallest cell, at chemical potentials midway between those of the film's equilibria with its two neighbouring solids. In rev-vdW-DF2's tests of this slab with Cl, CO and an adatom, a finer k-mesh than the energies' moved an energy of adsorption by up to 0.02 eV (1.3%), a wider cell (where the site was the same) by 0.02 eV (1.4%), and more held layers by 0.09 eV (6.0%), where the percentages are of those energies' mean size. The film is taken to be this form of the crystal, though it may grow in another, or be amorphous. The clean slab has no moment in rev-vdW-DF2, but r²SCAN+rVV10 has a magnetic state that is 5 meV an atom lower, which isn't used.", "method": "Plane-wave PAW DFT in our DFT code. rev-vdW-DF2 made the structures and vibrations, from starts that learned potentials proposed, and r²SCAN+rVV10, optB88-vdW and RPBE are single points on those structures. optB88-vdW is close kin to rev-vdW-DF2, so their agreement shows little. RPBE has no dispersion, so it binds large fragments too weakly, to the slab and to each other. A star marks what is adsorbed. Energies are electronic, with no zero-point energy unless they say so. PET-MAD ran with D3 dispersion. The slab is Al48Ti36, with its lowest 48 atoms held, in a cell of 1.37 nm² by 30 Å, with a dipole correction. Its k-mesh is 2×2 shifted for structures and 3×3 for energies, which are extrapolated from a Gaussian smearing of 0.2 eV. Each energy had a search for lower electronic states. rev-vdW-DF2's also tested for a magnet, and the other methods have spin only where it found one. In a bond or a structure the slab's atoms are marked (s) and the layer's (l), and z is from the slab's highest atom under the layer alone. Atoms count as bonded within 1.22 times the sum of their covalent radii plus 0.1 Å, and hollows of different stacking aren't told apart. Wavenumbers are with the slab held still, so by the reduced mass the stretch of a bond to one of its atoms is too low, by up to about half where that atom is much the lighter. The layer is held still too, so the stretch of a heavy atom's bond to one of its light atoms can be several times too low. The layer serves as the surface. Its atoms stay near their places in the lowest arrangement found in which all touch the slab, and none of the slab's moves by over about 1.8 Å. Each energy is taken against that layer alone. Whatever the equation names is added to the whole layer. Whether such a layer would form, or last at a process's temperature, isn't tested here. Each reactant and product is at its lowest found, in a cell of its own with the whole layer.", "the_layer_alone_in_rev-vdW-DF2": {"copies_by_their_bonds": {"Al to 4 Al and 1 Ti": 12, "Al to 1 Al": 9}, "contacts_of_bonding_length_between_copies": {"Al–Al": 56}}, "search": "The learned potential PET-MAD began 32 scans, and refined the lowest. Another search began from a low pose of Ti(cyclo[CCHCHCHCH])* that DFT had relaxed. DFT tried only the lowest few paths, and a lower one may exist. Moves between sites are taken to be faster than the step.", "known_errors": ["Against 15 barriers of small molecules on Ru, Rh, Ir and NiAl, derived from measurements (three are those of functionals that match molecular beams, one of them RPBE), the mean absolute error was 0.41 eV (46% of the mean size) in rev-vdW-DF2, 0.50 (55%) in r²SCAN+rVV10, 0.35 (39%) in optB88-vdW and 0.16 (18%) in RPBE. On average rev-vdW-DF2 put the 7 from the gas 0.56 eV (77%) too low, the 5 splittings on the surface 0.29 eV (31%) too low and the 3 recombinations 0.28 eV (22%) too high. In rev-vdW-DF2, 29 differences between them of over 0.2 eV (0.87 on average) were 58% off, and 86% had the right sign. So rev-vdW-DF2 missed our pass mark (0.2 eV and 25%, with differences under 50% off and 85% right in sign). RPBE met it. Trends between faces are barely tested. No measured case had a halogen, a precursor or a large ligand, or was on Mo or a silicide.", "In all 26 whole reactions that were checked against tabulated enthalpies (of metal halides, carbonyls and RuO₄), all four methods put the way from the gaseous precursor to the film too far uphill, by a mean 1.6 to 1.9 eV a molecule (47% to 57% of the mean size). Their spread doesn't show this error, and how it's shared among the steps is unknown.", "That check is of clean faces. Among spectators only two values were checked, water's binding among O on Ru and CO's barrier to burning among O on Rh (with 0.44 of a layer, against the measured 0.5), and the mean absolute error was 0.18 eV (20% of the mean size) in rev-vdW-DF2, 0.33 (37%) in r²SCAN+rVV10, 0.18 (21%) in optB88-vdW and 0.27 (30%) in RPBE. These are too few for a pass.", "A lower arrangement may exist. A fragment that is no step's reactant has seldom had such a start.", "Of 161 random states and tops on covered faces, a search twice as long from another seed found one lower by over 0.1 eV for 29 (18%), by 1.12 eV at most, and only a higher one for 25. It found one for 1 of the 2 that had none.", "In 14 random cases with no spin in the narrower cells, VASP's r²SCAN+rVV10 gave the saddles' heights over their two ends within 0.008 eV of this program's on average (1.0% of their mean size), and 0.04 eV at worst."], "outcome": "On the lowest proposed path DFT couldn't converge this step's saddle, so the barrier is only an estimate, which may be too high or too low. The top is no stationary point: DFT relaxed it with its reacting coordinates held where PET-MAD's path was highest, and with springs on any other bond within the adsorbate that was about to part. ", "top_above_the_reactants_eV": {"clean": {"rev-vdW-DF2": 2.17, "r²SCAN+rVV10": 2.4, "optB88-vdW": 2.11, "RPBE": 2.19}}, "top_above_the_products_eV": {"clean": {"rev-vdW-DF2": 0.41, "r²SCAN+rVV10": 0.41, "optB88-vdW": 0.32, "RPBE": 0.05}}, "reaction_energy_eV": {"covered": {"rev-vdW-DF2": 2.12, "r²SCAN+rVV10": 1.96, "optB88-vdW": 2.27, "RPBE": 1.89, "range": "0.38 eV, 18% of their mean size (0.31 eV without RPBE)", "signs": "agree"}, "clean": {"rev-vdW-DF2": 1.76, "r²SCAN+rVV10": 1.99, "optB88-vdW": 1.8, "RPBE": 2.14}}, "in_rev-vdW-DF2": {"apart": {"Ti(cyclo[CCHCHCHCH])*": "Ti to 6 Al; C to 1 Al", "Ti*": "Ti to 6 Al", "cyclo[CCHCHCHCH]*": "C to 2 Al; C to 1 Al (×4)"}, "at_the_top": {"bonds_to_the_slab_Å": {"Ti1–Al(l)": [2.75, 2.78, 2.79, 2.85, 2.89], "Ti1–Al(s)": [2.8], "C2–Al(l)": [1.96], "C3–Al(l)": [2.06]}, "own_bonds_Å": {"C2–C3": 1.48, "C3–C5": 1.45, "C5–C7": 1.39, "C2–C9": 1.4, "C7–C9": 1.43}, "bader_charge_e": -0.76, "bader_charges_e": {"Ti1": 0.71, "C2": -0.76, "C3": -0.54, "C5": -0.08, "C7": -0.1, "C9": -0.09}, "work_function_eV": {"the_layer_alone": 4.4, "with_it": 4.3}, "moment_of_the_cell_μB": 1.54, "wavenumbers_cm-1": "36 74 133 141 151 162 180 216 329 586 629 727 741 798 823 843 872 991 1004 1050 1094 1173 1246 1324 1361 1446 3007 3067 3094 3123"}}, "doubts": ["Some of these results are doubtful; see the notes after them."], "notes_on_the_results": {"doubts": ["Ti(cyclo[CCHCHCHCH])* moves distant atoms of the slab or the layer by up to 0.53 Å, so its energy may include a change of the face itself.", "Ti* has a moment, but r²SCAN+rVV10 would make the whole slab a magnet. So that method ran without spin, and its energy includes rev-vdW-DF2's change with spin, of -0.02 eV.", "Ti* on the clean face has a moment, but r²SCAN+rVV10 would make the whole slab a magnet. So that method ran without spin, and its energy includes rev-vdW-DF2's change with spin, of -0.03 eV.", "The top has a moment, but r²SCAN+rVV10 would make the whole slab a magnet. So that method ran without spin, and its energy includes rev-vdW-DF2's change with spin, of -0.03 eV.", "The clean face's top has a moment, but r²SCAN+rVV10 would make the whole slab a magnet. So that method ran without spin, and its energy includes rev-vdW-DF2's change with spin, of -0.09 eV."]}, "run_times": ["a search for a fragment's layers with the learned potential PET-MAD (114 atoms): 3,559 s on 16 vCPUs (AMD EPYC).", "anneals by molecular dynamics, and relaxations with a learned potential, and not DFT (105 atoms): 98 s on one shared H100.", "relaxations with a learned potential, and not DFT (105 atoms): 1 s on one shared H100.", "rev-vdW-DF2 relaxation of a slab in our DFT code, 5 runs (105 atoms): 56 to 222 s each on 16 vCPUs (AMD EPYC, Intel Xeon).", "rev-vdW-DF2 single point on a slab in our DFT code, with a search for lower electronic states, 4 runs (105 to 115 atoms): 47 to 479 s each on 16 vCPUs (AMD EPYC, Intel Xeon).", "a search for a fragment's poses with the learned potential PET-MAD (115 atoms): 1,292 s on 16 vCPUs (AMD EPYC).", "a search for a step's saddles with the learned potential PET-MAD, 2 runs (115 atoms): 1,781 to 4,878 s each on 16 vCPUs (AMD EPYC, Intel Xeon).", "rev-vdW-DF2 search for a saddle and its ends in our DFT code, with the learned potential PET-MAD choosing the steps, 2 runs (115 atoms): 12,611 to 23,024 s each on 16 vCPUs (Intel Xeon).", "r²SCAN+rVV10 single point on a slab in our DFT code, with a search for lower electronic states, 2 runs (105 to 115 atoms): 295 to 307 s each on 16 vCPUs (Intel Xeon).", "optB88-vdW single point on a slab in our DFT code, with a search for lower electronic states (105 atoms): 93 s on 16 vCPUs (AMD EPYC).", "RPBE single point on a slab in our DFT code, with a search for lower electronic states (105 atoms): 48 s on 16 vCPUs (AMD EPYC).", "rev-vdW-DF2 relaxation of a held top in our DFT code, with the learned potential PET-MAD choosing the steps (115 atoms): 468 s on 16 vCPUs (Intel Xeon).", "rev-vdW-DF2 single point on a slab in our DFT code, with a search for lower electronic states (115 atoms): 232 s on 32 vCPUs (Intel Xeon).", "optB88-vdW single point on a slab in our DFT code, with a search for lower electronic states (115 atoms): 356 s on 32 vCPUs (Intel Xeon).", "RPBE single point on a slab in our DFT code, with a search for lower electronic states (115 atoms): 178 s on 32 vCPUs (Intel Xeon).", "rev-vdW-DF2 force constants of an adsorbate by finite differences in our DFT code, 2 runs (115 atoms): 1,305 to 1,339 s each on 16 vCPUs (Intel Xeon)."]}